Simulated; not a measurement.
{"formula": "CuNb4Te2Se6", "space_group": "C2/m", "property": "magnetic moments under pressure", "method": {"name": "r²SCAN+rVV10, from cells of slightly less and more volume with the shape and atoms relaxed, at 0 K", "program": "dft", "known_error": "In our tests of r²SCAN on three strongly magnetic metals, the net moment's fall with pressure was within 12% of the measured one in two of them, but three times too small in YFe₂, and in 29 crystals whose d ln m/d ln V was 1 or more, another meta-GGA found no magnetic order in half, and typically differed by a factor of two in the rest."}, "notes": ["Its molecules, chains or layers are only weakly bound to one another, so the modulus, and any slope per GPa, is rough.", "The values leave out spin–orbit coupling."], "caution": "The crystal's structure or ground state is in some doubt; see the notes after the results.", "structure": {"cell": {"a": 26.968, "b": 3.542, "c": 6.1, "beta": 101.11}, "sites": [["Cu", "2a", 0, 0, 0], ["Nb", "4i", 0.1181, 0, 0.1], ["Nb", "4i", 0.3817, 0, 0.3853], ["Te", "4i", 0.1911, 0, 0.8363], ["Se", "4i", 0.0563, 0, 0.7125], ["Se", "4i", 0.3211, 0, 0.6739], ["Se", "4i", 0.4434, 0, 0.7748]], "relaxed_in": "r²SCAN+rVV10", "starting_structure": "a calculated one, made by putting other elements into a structure from the Materials Project or the Crystallography Open Database and relaxing it with the learned potential PET-OMat"}, "values": {"log_moment_slope_with_log_volume": 6.17, "hydrostatic_bulk_modulus_GPa": 40.5}, "ground_state": {"method": "r²SCAN+rVV10", "program": "dft", "energy_above_hull_meV_per_atom": 42, "magnetic_order": "antiferromagnetic", "kind_of_order_is_decided_in_this_method": false}, "notes_on_the_results": {"notes": ["With 2% less and more volume (steps of 0.02 in ln V), and the shape and atoms relaxed, in the same magnetic order, the pressure changes by +0.91 and −0.71 GPa, which is a bulk modulus of 40.5 GPa. Each 1% of volume changes a by 0.63%, b by 0.16% and c by 0.16%, and the angles too.", "The integral of the spin density's size, which is 0.08 μB per atom, changes by −14.12% when squeezed and by +10.57% when stretched, so d ln m/d ln V is 6.17.", "The remaining notes are on the crystal's structure and ground state.", "The magnetic order is undecided, since the lowest states are too close to rank with confidence. Only some starts reach its moments, and DFT often gives such a metal moments that the real one lacks, so this one's may not be real."]}, "run_times": {"this_property": ["r²SCAN+rVV10 relaxation in a fixed cell, 9 runs (26 atoms, 180 k-points, spin-polarised): from 5.0 min (4 steps) to 13 min (7 steps) on 16 vCPUs (Intel Xeon), summing to 70 min."]}}